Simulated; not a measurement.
{"formula": "LiMn3(HSeO3)6(SeO3)2", "space_group": "R-3", "property": "magnetic ordering temperature, exchange couplings and magnons", "method": {"name": "r²SCAN+U (U = 1.7 eV on Mn) fit to collinear orders' energies, with a classical Monte Carlo", "program": "The DFT code and UppASD 6.0.2", "known_error": "On oxides and fluorides with a U it was mostly too low, and came within a quarter of the measured ordering temperature for 7 of 9 in our first test but only 1 of 11 in a second, where it gave 0.1 to 2 times the measured one, and it was far too high for a ferromagnetic iodide."}, "notes": ["The couplings are from the energies of collinear orders, with the relaxed crystal held. 11 runs were made, in cells of up to 84 atoms. The k-meshes have 8 to 27 points.", "The Curie–Weiss temperature is much rougher than an ordering temperature, and can have the wrong sign where couplings compete.", "A coupling's neighbours are the number of such pairs that an atom of its first site has, on average.", "With the same couplings, quantum spins S would have mean-field and Curie–Weiss temperatures (S + 1)/S times as large as these classical ones.", "With a U the couplings and magnons may still be too strong. Classical spins order too low, which can hide that in the temperature.", "The remaining notes are on the crystal's structure and ground state.", "In our tests on oxides, the gap in r²SCAN with a U missed measured ones by 0.5 eV on average, and was about as often too wide as too narrow.", "r²SCAN+U can choose the wrong magnetic order, or give one to a crystal that really has none."], "values": {"curie_temperature_K": 31, "mean_field_temperature_K": 42, "curie_weiss_temperature_K": 42, "model_keeps_the_order": true, "magnon_bandwidth_meV": 8.2, "spin_wave_stiffness_meV_Å2": 29, "exchange_stiffness_pJ_per_m": 0.26, "mean_spins_with_what_they_induce_μB": {"Mn": 4.0}, "chief_couplings": [{"pair": "Mn–Mn", "distance_Å": 5.57, "neighbours": 4, "J_meV": 1.09}, {"pair": "Mn–Mn", "distance_Å": 5.93, "neighbours": 4, "J_meV": 1.63}, {"pair": "Mn–Mn", "distance_Å": 8.14, "neighbours": 2, "J_meV": -0.03}]}, "structure": {"cell": {"a": 11.136, "c": 14.955}, "sites": [["Li", "3a", 0, 0, 0], ["Mn", "9e", 0.5, 0, 0], ["H", "18f", 0.0869, 0.2571, 0.9086], ["Se", "6c", 0, 0, 0.3294], ["Se", "18f", 0.0368, 0.2844, 0.1182], ["O", "18f", -0.0009, 0.2758, 0.2269], ["O", "18f", 0.0117, 0.745, 0.2546], ["O", "18f", 0.0537, 0.1528, 0.3849], ["O", "18f", 0.072, 0.8902, 0.9182]], "relaxed_in": "r²SCAN+U (U = 1.7 eV on Mn)", "starting_structure": "a measured one from the Crystallography Open Database"}, "ground_state": {"method": "r²SCAN+U", "program": "dft", "energy_above_hull_meV_per_atom": 0, "magnetic_order": "ferromagnetic"}, "notes_on_the_results": {"notes": ["They are fitted to E = −Σ J e·e over pairs of unit vectors, so a positive J favours parallel spins. There are 5 couplings, out to 8.1 Å, which take in those of longer bonds. Of the couplings, 2 are too small to tell from none, and taken as none. The fit misses the energies by 0.02 meV per spin, where those energies span 7.3 meV per spin.", "All of one atom's couplings add up to: Mn +10.9 meV.", "In the model this order is stable against every small turn, so no spiral, canting or other order lies lower.", "The magnons are from linear spin-wave theory without anisotropy. Their stiffness is the geometric mean of three principal values that run from 25 to 40 meV Å²."]}, "run_times": {"this_property": ["r²SCAN+U single point, 11 runs (spin-polarised): from 15 s (42 atoms, 3×3×3 k-mesh) to 45 s (84 atoms, 8 k-points) on 16 vCPUs (AMD EPYC), summing to 5.4 min.", "UppASD, classical Heisenberg Monte Carlo temperature scan with the model's ground state and spin waves (3 spins and 15 couplings per cell, supercells of some thousands of spins): 17 s on 16 vCPUs (AMD EPYC).", "Together these used 91 vCPU-minutes."]}}